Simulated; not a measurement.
{"formula": "Nb2V4Ga3N3", "space_group": "C2/c", "property": "relaxed structure and formation energy", "method": {"name": "r²SCAN", "program": "dft", "known_error": "On magnetic metals in our tests, it missed measured formation enthalpies by 0.08 eV per atom and volumes by 2% on average. Its competing phases and elements may have used any of our builds. Put on one zero, their energies agreed within 0.13 meV per atom in nine of ten, but about one magnetic run in fifty ended in another state."}, "notes": ["A learned potential took the relaxation's first steps, and DFT finished it. No distortion of lower symmetry was looked for, except any that an order of spins or orbitals brings, so the crystal may be unstable against one.", "The hull is built from a list of measured and predicted phases of these elements, in the same method. Most of those were relaxed by a learned potential and then loosely by DFT, which in a few left the potential's cell as it was.", "In our tests the cohesive energies of 22 transition metals missed by 0.4 eV per atom on average, and a compound carries its elements' errors in proportion.", "The states at the Fermi level are averaged over about 0.1 eV.", "A label such as V1 counts that element's sites, in the structure's order.", "The formation energy is relative to bcc Nb, bcc V, α-Ga and N₂ molecules.", "Our list of phases has no other structure of this formula, so none was compared."], "caution": "Some of these results are doubtful; see the notes after them.", "structure": {"cell": {"a": 8.927, "b": 5.15, "c": 13.105, "beta": 103.48}, "sites": [["Nb", "8f", 0.0458, 0.0834, 0.8885], ["V", "8f", 0.1095, 0.418, 0.0773], ["V", "8f", 0.2232, 0.4155, 0.4229], ["Ga", "4e", 0, 0.4775, 0.25], ["Ga", "8f", 0.2182, 0.1337, 0.2495], ["N", "4c", 0.25, 0.25, 0], ["N", "8f", 0.0789, 0.237, 0.5]], "relaxed_in": "r²SCAN", "before_relaxation": {"source": "a calculated one from the Open Quantum Materials Database", "space_group": "C2/c", "cell": {"a": 9.011, "b": 5.197, "c": 13.1, "beta": 103.47}, "sites": [["Nb", "8f", 0.0482, 0.0833, 0.896], ["V", "8f", 0.11, 0.4167, 0.0782], ["V", "8f", 0.2234, 0.4167, 0.4218], ["Ga", "4e", 0, 0.5125, 0.25], ["Ga", "8f", 0.2016, 0.1179, 0.2498], ["N", "4c", 0.25, 0.25, 0], ["N", "8f", 0.0828, 0.248, 0.5]]}}, "values": {"formation_energy_eV_per_atom": -0.845, "energy_above_hull_meV_per_atom": 47, "cohesive_energy_eV_per_atom": 5.38, "band_gap_eV": 0.0, "states_at_fermi_level_per_eV_per_atom": 0.43, "unenhanced_sommerfeld_coefficient_mJ_per_K2_per_mol_of_atoms": 1.0, "density_g_per_cm3": 7.26, "volume_Å3_per_atom": 12.21, "magnetic_order": "antiferromagnetic", "kind_of_order_is_decided_in_this_method": true, "net_moment_μB_per_formula_unit": 0.0, "dimensions_of_bonding": 3, "is_polar": false, "nearest_neighbours_Å": {"V–N": 1.98, "Nb–N": 2.18, "Ga–Ga": 2.63}, "neighbours": {"Nb": "3 N (2 at 2.18 and 1 at 2.23 Å), 3 Ga (1 at 2.84 and 2 at 2.87 Å), 8 V at 2.96 to 3.02 Å and 2 Nb at 3.33 and 3.53 Å [3 more Ga at 3.39 to 3.41 Å]", "V1 and V2": "3 N at 1.98 to 2.03 Å, 5 V (2 at 2.60 to 2.61 and 3 at 2.97 to 2.99 Å), 3 Ga at 2.66 to 2.69 Å and 4 Nb at 2.96 to 3.02 Å", "Ga1 and Ga2": "4 Ga at 2.63 to 2.64 Å, 4 V at 2.66 to 2.69 Å and 2 Nb at 2.84 to 2.87 Å", "N1 and N2": "4 V at 1.98 to 2.03 Å and 2 Nb at 2.18 to 2.23 Å [NV₄Nb₂ octahedron, angles 80 to 99°]"}, "lowest_mixture_of_other_formulas": [{"formula": "VN", "space_group": "P-6m2", "share_of_atoms": 0.297, "formation_energy_eV_per_atom": -1.355, "structure_is_from": "the Materials Project"}, {"formula": "V2N", "space_group": "P-31m", "share_of_atoms": 0.278, "formation_energy_eV_per_atom": -1.094, "structure_is_from": "the Materials Project"}, {"formula": "Nb5Ga13", "space_group": "Cmmm", "share_of_atoms": 0.27, "formation_energy_eV_per_atom": -0.363, "structure_is_from": "the Materials Project"}, {"formula": "Nb10Ga6N", "space_group": "P-31m", "share_of_atoms": 0.156, "formation_energy_eV_per_atom": -0.571, "structure_is_by_analogy": true}], "energy_above_that_mixture_meV_per_atom": 47}, "notes_on_the_results": {"notes": ["Through its 3 N, Nb shares edges with 1 Nb and 2 V, and corners with 1 Nb (Nb–N–Nb 180°) and 8 V. Through its 3 N, each V shares edges with 1 Nb and 2 V, and corners with 4 Nb and 5 V (V–N–V 95 to 180°). That count leaves out Ga.", "Only some starts reach its moments, and DFT often gives such a metal moments that the real one lacks, so this one's may not be real."]}, "run_times": {"relaxation_and_ground_state": ["The learned potential PET-OMat, first guess at the structure, which DFT may not use (24 atoms): 11 s on 4 vCPUs (AMD EPYC).", "r²SCAN single point, 2 runs (24 atoms, 36 k-points, spin-polarised): 26 to 48 s each on 4 vCPUs.", "r²SCAN single point, 66 runs: from 9 s (24 atoms, 120 k-points, spin-polarised, light settings) to 2.8 min (24 atoms, 300 k-points, spin-polarised) on 16 vCPUs, summing to 63 min.", "r²SCAN relaxation, 4 runs (24 atoms): from 35 s (147 k-points, spin-polarised, 9 steps) to 2.1 min (144 k-points, spin-polarised, 7 steps) on 16 vCPUs, summing to 4.2 min.", "r²SCAN single point with band energies (24 atoms, 300 k-points, bands at 234 k-points, spin-polarised): 4.0 min on 16 vCPUs (Intel Xeon).", "Together these used 19 vCPU-hours."]}}